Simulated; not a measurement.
{"formula": "YNbAl", "space_group": "P4/nmm", "property": "optical response and colour of a metal", "method": {"name": "r²SCAN", "program": "dft", "known_error": "In our tests on 21 metals, its reflectance near 633 nm missed the measured one by 4 percentage points in the median, but by 19 to 28 in copper, TiN and AuAl₂, and in an earlier test by 38 in VN."}, "notes": ["The spectrum is that of independent particles, without local fields or spin–orbit coupling. The free electrons' damping isn't calculated, but taken as 0.1 eV. The transitions between bands are smeared by 0.1 eV, and their lifetimes, which would smooth peaks and dips, are left out.", "A reflectance is a flat surface's at normal incidence, and the colour is that of its mirror reflection in daylight. They and ε are means over polarisations. The film is free-standing and has that mean ε, and the sunlight is AM1.5G. The sphere is far smaller than the wavelength, and a value for a range is a mean over photon energy. The dip is the lowest clear local minimum from 390 to 750 nm, and its place is only rough.", "The lowest plasmon is taken as the first energy at which ε₁ rises through zero with an ε₂ under 2, or under 5 if that zero is sharp. The strongest peak of energy loss can lie far higher."], "structure": {"origin_choice": 2, "cell": {"a": 4.095, "c": 8.141}, "sites": [["Y", "2c", 0.25, 0.25, 0.3413], ["Nb", "2a", 0.75, 0.25, 0], ["Al", "2c", 0.25, 0.25, 0.7606]], "relaxed_in": "r²SCAN", "starting_structure": "a calculated one from the Alexandria database"}, "values": {"unscreened_plasma_energy_of_free_electrons_eV": 3.59, "least_unscreened_plasma_energy_over_polarisations_eV": 2.0, "polarisation_of_plasmon_and_onset": "across c", "lowest_plasmon_eV": 6.7, "interband_onset_eV": null, "reflectance_percent": {"450 nm": 48, "550 nm": 50, "633 nm": 51, "650 nm": 51}, "permittivity_at_633_nm": {"ε1": 0.35, "ε2": 17}, "dip_in_reflectance": {"wavelength_nm": 440, "reflectance_percent": 48}, "interband_ε2": {"0.5 eV": 41, "0.75 eV": 37, "1 eV": 36, "1.25 eV": 31, "1.5 eV": 21, "2 eV": 16, "3 eV": 14, "5 eV": 5.8}, "colour_CIELAB": {"L*": 76, "a*": 1, "b*": 1, "C*": 2}, "sunlight_absorbed_by_an_opaque_piece_percent": 44, "daylight_through_a_10_nm_film_percent": 27, "width_of_hyperbolic_range_eV": 0.0, "absorption_of_a_small_sphere_in_water_um2_per_um3": {"400 to 700 nm": 17, "700 to 1350 nm": 5.7}, "mean_interband_ε2_from_800_to_2500_nm": 33}, "ground_state": {"method": "r²SCAN", "program": "dft", "energy_above_hull_meV_per_atom": 74, "magnetic_order": "none"}, "notes_on_the_results": {"notes": ["The free electrons' plasma energy is 3.59 eV (4.2 across c and 2.0 along c). The plasmon is given for light polarised across c, where the crystal conducts best. That polarisation's ε₁ first rises through zero at 0.95 eV, but with an ε₂ of 32 that is too damped to count as a plasmon. The lowest zero that is sharp, or has little loss, is the plasmon at 6.70 eV. By axis, the lowest plasmons are: 6.70 eV (a zero at 0.95 eV is too damped) across c and none under 8 eV (a zero at 0.21 eV is too damped) along c.", "Up to 8 eV, the mean ε₂ of the transitions between bands has local peaks of 42 at 0.5 eV, 8.1 at 5.8 eV and 7.6 at 7.0 eV. For light polarised across c, the ε₂ of the transitions between bands is already over 1 at 0.3 eV, the lowest energy that is looked at, so no onset is given. A clear window, in which it stays under 1 just above the plasmon, is looked for only where the plasmon lies under 5 eV.", "At 633 nm, by axis, ε is 2.8 + 18i across c and −4.5 + 14i along c. Depending on the polarisation, it reflects 49% across c and 56% along c, a contrast of 6 points by the unrounded values.", "Between 0.5 and 5 eV, a small sphere of it in water absorbs with its most prominent peak at 4.16 eV, where its cross-section for each volume is 69 μm² per μm³ and ε is −2.5 + 5.6i for the polarisation that absorbs most. The sphere's plasmon needs ε₁ near −3.5 and a small ε₂.", "From 4.02 eV to 5.43 eV, ε₁ is negative for one polarisation and positive for another, and that is the widest of several such stretches. But to count as hyperbolic it has to be larger in size than ε₂ in both, and no such range is 0.05 eV wide. Within that stretch it comes nearest at 4.27 eV, where ε is −1.4 + 5.5i across c and 1.1 + 4.7i along c."]}, "run_times": {"this_property": ["r²SCAN single point with independent-particle optics (6 atoms, 432 k-points, 87 bands, k·p interpolation between the k-points): 54 s on 4 vCPUs (AMD EPYC)."]}}